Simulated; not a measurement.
{"material": "amorphous SiO₂/largely crystalline HfO₂ with an oxide layer of 75% Gd and 25% Ca", "family": "dipole layers between amorphous silica and largely crystalline hafnia", "design": {"dopant": "Gd", "codopant": "Ca", "share": 25}, "added_cations_1e14_per_cm2": {"Ca": 1.81, "Gd": 5.44}, "method": "Learned potentials made this structure. NEP89 quenched the two films, and PET-MAD relaxed them, and then, with every mass set to 25 u, melted the middle of the stack at 5000 K, held it at 3200 K for 4.5 ps, cooled it to 1400 K in 9 ps and then to 100 K, and relaxed it. r²SCAN in VASP at 420 eV (PAW, Γ point, dipole correction) then relaxed it for up to 12 steps, towards 0.12 eV/Å. Atoms tagged 0 stayed where the potentials put them, and those tagged 2 moved as one body. A threshold shift is the vacuum step of a blank, which is the same stack with a layer of HfO₂, less this stack's. The learned potential is poor for open 4f shells, so it melted Y in place of Gd, and only the DFT relaxation tells the two apart. There Gd is trivalent, with its 4f electrons held in the core, so their levels are left out of the gap. Our DFT code has no PAW file of Eu, Gd or Yb with 4f in the core, so VASP calculated these cells. The undoped ones are our DFT code's.", "check_against_measurements": "This method missed its check: for six elements, differences between mean shifts were 0.32 V off, where 0.25 was allowed and predicting no change gives 0.44. That supports a large change's direction, and not its size. The other quantities are unchecked. No measured shift was compared for Ca. Measured with Gd alone, in other stacks: about −0.35 V from a cap of unknown dose, though +0.11 V without the gate's silicon overlayer (Caraveo-Frescas et al., Applied Physics Letters, 2012).", "limits": "There is no silicon channel, gate metal or fixed charge, and the layer was put at the interface by hand. The potentials have no explicit long-range electrostatics. PET-MAD's energies favour large dipoles more than r²SCAN's do, so it probably exaggerates differences between layers. The slab's free faces can set its gap. The melt's height is fixed by an assumed volume for each oxide, which the added thickness mostly repeats.", "note": "This is one small glass. Its step scatters from glass to glass by 0.6 to 1.2 V, depending on the layer, so only the mean of many is a prediction. A state's shares are of its weight inside VASP's PAW spheres, and another division would give other shares.", "zero_of_the_shifts": "The blank only adds HfO₂ to HfO₂, which should shift nothing, yet its vacuum step lies 0.26 ± 0.05 V from that of the stack with no layer, for an unknown cause. So the zero of these shifts is unsure by about that much, and those from the blank were mostly more negative than the measured ones.", "threshold_shift_of_all_cells_V": {"mean": -0.67, "standard_error": 0.079, "cells": 127, "mean_from_the_stack_with_no_layer": -0.409}, "r2SCAN": {"vacuum_step_hafnia_less_silica_eV": -2.696, "slab_gap_eV": 3.132, "highest_filled_state_shares": {"O": 0.97, "Si": 0.01, "Hf": 0.0, "Ca": 0.01, "Gd": 0.01}, "lowest_empty_state_shares": {"O": 0.16, "Si": 0.0, "Hf": 0.84, "Ca": 0.0, "Gd": 0.0}, "threshold_shift_V": 0.867, "largest_force_left_eV_per_angstrom": 0.108, "dopants": {"Ca": {"effective_coordination_number": 4.47, "oxygen_bond_angstrom": 2.39, "share_of_its_oxygens_on_Si": 0.5, "share_of_its_oxygens_on_Hf": 0.5}, "Gd": {"effective_coordination_number": 5.21, "oxygen_bond_angstrom": 2.266, "share_of_its_oxygens_on_Si": 0.46, "share_of_its_oxygens_on_Hf": 0.54}}, "Si_O_Si_bridges": 41, "oxygens_on_one_Si": 14, "O_O_bonds": 0}, "structure_from_the_learned_potentials": {"cell_angstrom": [10.5, 10.5, 29.0], "elements": "O O Si O O Si O O O O Si Si O Si O O Si Si Si O Si O O O Si Si O O O O Si Si O O O O Si O O O O O Si O Si Si O Si O O O O Si O O O O O O O O Si O Si Si Si O O Si O O O O O Hf O O O O O O Hf Hf Hf Hf O Hf Hf O O O O O O O Hf O Hf O O O O O O Hf O Hf Hf O O Hf O Hf O O O O O Hf Hf Hf O O Hf O O O Hf O O O Hf Hf O O Hf O O O O Hf Hf O O Ca Gd O O Gd O O Gd Gd O O O Gd O Ca O O Gd O", "tags": "1001110011011110011100101001010001101000000101000011000101100111111101012112212121111221111122222121122112221122212211111111222211122122121122221111111111111111111", "positions_angstrom": [[8.931, 8.59, 14.3], [4.109, 6.675, 7.307], [1.584, 4.051, 7.83], [1.975, 5.99, 16.05], [7.414, 5.15, 10.847], [1.424, 4.576, 10.981], [2.352, 7.379, 5.554], [8.678, 5.124, 7.447], [2.411, 3.402, 11.726], [7.586, 6.414, 13.476], [1.629, 8.667, 6.274], [7.93, 7.931, 13.153], [2.052, 0.196, 12.564], [1.367, 9.494, 9.141], [6.07, 10.409, 14.959], [1.655, 8.47, 7.9], [7.398, 9.168, 8.363], [2.603, 9.239, 12.966], [9.149, 9.423, 10.829], [4.089, 5.864, 13.291], [3.836, 0.393, 6.132], [2.869, 3.189, 7.362], [3.347, 8.164, 12.024], [0.127, 3.354, 7.666], [3.634, 6.56, 11.923], [7.943, 5.652, 6.083], [7.91, 9.407, 5.263], [0.061, 9.108, 10.008], [6.96, 10.434, 7.443], [2.878, 9.685, 9.81], [5.672, 6.67, 7.727], [6.789, 10.482, 5.822], [5.194, 10.15, 5.582], [1.422, 0.59, 8.625], [3.807, 9.516, 14.136], [5.534, 3.272, 6.488], [1.821, 4.455, 16.428], [0.074, 8.82, 5.786], [6.182, 8.06, 8.422], [6.534, 6.389, 6.395], [7.602, 4.289, 5.211], [2.514, 9.981, 5.88], [3.943, 3.288, 6.132], [3.583, 1.782, 10.034], [9.007, 8.393, 5.989], [5.403, 9.076, 14.311], [3.984, 0.674, 7.737], [2.973, 6.073, 6.301], [8.116, 2.613, 7.114], [3.692, 1.853, 5.378], [10.319, 4.545, 11.336], [1.718, 4.325, 9.421], [9.042, 3.619, 7.961], [3.614, 4.779, 5.478], [7.008, 1.477, 5.178], [4.911, 6.399, 10.89], [8.846, 6.849, 5.436], [2.178, 5.948, 11.417], [9.331, 0.148, 11.831], [8.65, 8.45, 7.587], [5.913, 5.393, 8.695], [3.037, 0.653, 9.054], [8.795, 3.422, 9.541], [8.681, 4.041, 11.058], [3.94, 2.811, 11.215], [5.873, 5.212, 10.309], [8.19, 3.103, 12.236], [5.022, 3.858, 10.645], [7.038, 2.917, 5.948], [7.924, 9.676, 9.781], [1.665, 5.462, 7.052], [4.519, 2.16, 12.567], [0.533, 6.021, 23.816], [9.332, 7.672, 18.066], [6.983, 4.205, 19.714], [8.174, 7.762, 21.807], [5.453, 0.767, 22.002], [3.214, 3.962, 17.31], [8.218, 2.51, 23.762], [6.951, 9.871, 19.703], [0.528, 2.521, 23.821], [5.425, 0.696, 19.444], [2.878, 7.508, 19.65], [5.689, 7.448, 17.293], [8.491, 5.906, 17.238], [0.526, 9.524, 23.822], [6.926, 4.262, 23.389], [8.144, 7.866, 19.733], [9.602, 2.424, 20.197], [6.289, 1.316, 17.473], [6.903, 2.194, 19.921], [1.902, 5.758, 19.364], [8.174, 4.26, 21.804], [8.218, 9.507, 23.768], [5.453, 4.267, 21.999], [1.676, 7.772, 23.393], [0.203, 0.769, 22.005], [2.436, 0.894, 19.631], [2.923, 7.778, 21.806], [5.378, 3.991, 18.598], [9.06, 0.337, 17.816], [8.173, 0.759, 21.809], [5.453, 7.77, 22.001], [4.208, 2.285, 20.205], [4.912, 2.732, 16.691], [0.201, 7.772, 22.006], [4.338, 2.517, 22.288], [6.924, 7.762, 23.392], [6.828, 6.569, 18.971], [8.399, 4.217, 18.369], [1.674, 0.772, 23.396], [8.223, 6.006, 23.762], [9.589, 2.516, 22.291], [5.875, 3.451, 15.184], [5.777, 2.515, 23.816], [2.969, 9.523, 23.767], [1.844, 2.852, 19.653], [1.187, 0.676, 17.983], [3.408, 4.216, 19.445], [0.122, 9.403, 18.2], [7.489, 0.119, 16.363], [8.715, 1.027, 15.089], [9.489, 9.536, 20.129], [8.465, 0.853, 19.711], [2.924, 4.27, 21.803], [2.974, 6.022, 23.757], [2.971, 2.525, 23.765], [9.591, 6.016, 22.29], [6.661, 5.877, 16.479], [8.692, 8.116, 11.712], [9.27, 6.116, 20.21], [9.587, 9.519, 22.294], [6.922, 0.762, 23.393], [7.001, 8.85, 17.226], [5.78, 6.015, 23.813], [4.341, 6.018, 22.285], [0.966, 8.8, 16.554], [0.203, 4.266, 22.005], [4.265, 5.984, 20.21], [9.466, 5.749, 15.672], [1.678, 4.269, 23.391], [4.336, 9.519, 22.292], [5.776, 9.515, 23.82], [2.924, 0.776, 21.81], [6.792, 1.921, 13.377], [2.579, 2.072, 13.781], [5.295, 7.777, 15.308], [1.589, 3.49, 15.153], [5.905, 5.574, 14.364], [4.154, 9.79, 20.201], [1.214, 0.792, 15.071], [10.26, 10.311, 13.708], [0.104, 4.307, 19.485], [3.81, 0.841, 18.141], [6.422, 8.717, 13.097], [3.907, 7.889, 18.015], [2.671, 10.361, 16.336], [1.642, 9.156, 19.507], [10.446, 2.121, 16.328], [0.535, 4.111, 17.406], [1.3, 8.549, 13.658], [0.476, 7.173, 15.127], [3.789, 1.615, 15.569]]}, "structure_after_r2SCAN": {"cell_angstrom": [10.5, 10.5, 29.0], "elements": "O O Si O O Si O O O O Si Si O Si O O Si Si Si O Si O O O Si Si O O O O Si Si O O O O Si O O O O O Si O Si Si O Si O O O O Si O O O O O O O O Si O Si Si Si O O Si O O O O O Hf O O O O O O Hf Hf Hf Hf O Hf Hf O O O O O O O Hf O Hf O O O O O O Hf O Hf Hf O O Hf O Hf O O O O O Hf Hf Hf O O Hf O O O Hf O O O Hf Hf O O Hf O O O O Hf Hf O O Ca Gd O O Gd O O Gd Gd O O O Gd O Ca O O Gd O", "tags": "1001110011011110011100101001010001101000000101000011000101100111111101012112212121111221111122222121122112221122212211111111222211122122121122221111111111111111111", "positions_angstrom": [[9.043, 8.602, 14.359], [4.109, 6.675, 7.307], [1.584, 4.051, 7.83], [2.276, 5.937, 16.1], [7.513, 5.179, 10.831], [1.533, 4.556, 10.978], [2.352, 7.379, 5.554], [8.678, 5.124, 7.447], [2.546, 3.386, 11.708], [7.782, 6.398, 13.489], [1.629, 8.667, 6.274], [8.087, 7.926, 13.184], [2.176, 0.147, 12.512], [1.398, 9.505, 9.136], [6.253, 10.362, 15.009], [1.655, 8.47, 7.9], [7.398, 9.168, 8.363], [2.765, 9.211, 12.935], [9.187, 9.458, 10.824], [4.19, 5.848, 13.328], [3.836, 0.393, 6.132], [2.869, 3.189, 7.362], [3.506, 8.136, 12.007], [0.127, 3.354, 7.666], [3.752, 6.525, 11.94], [7.943, 5.652, 6.083], [7.91, 9.407, 5.263], [0.1, 9.151, 10.024], [6.96, 10.434, 7.443], [2.914, 9.664, 9.804], [5.672, 6.67, 7.727], [6.789, 10.482, 5.822], [5.194, 10.15, 5.582], [1.457, 0.611, 8.663], [3.986, 9.533, 14.087], [5.534, 3.272, 6.488], [2.11, 4.387, 16.426], [0.074, 8.82, 5.786], [6.182, 8.06, 8.422], [6.534, 6.389, 6.395], [7.602, 4.289, 5.211], [2.514, 9.981, 5.88], [3.943, 3.288, 6.132], [3.681, 1.753, 10.037], [9.007, 8.393, 5.989], [5.567, 9.063, 14.313], [3.984, 0.674, 7.737], [2.973, 6.073, 6.301], [8.116, 2.613, 7.114], [3.692, 1.853, 5.378], [10.423, 4.543, 11.326], [1.778, 4.316, 9.416], [9.042, 3.619, 7.961], [3.614, 4.779, 5.478], [7.008, 1.477, 5.178], [5.033, 6.371, 10.931], [8.846, 6.849, 5.436], [2.298, 5.921, 11.432], [9.33, 0.192, 11.837], [8.65, 8.45, 7.587], [5.913, 5.393, 8.695], [3.078, 0.644, 9.069], [8.833, 3.42, 9.551], [8.779, 4.074, 11.055], [4.072, 2.788, 11.195], [5.972, 5.201, 10.297], [8.299, 3.178, 12.273], [5.147, 3.838, 10.637], [7.038, 2.917, 5.948], [7.938, 9.644, 9.796], [1.665, 5.462, 7.052], [4.694, 2.128, 12.532], [0.837, 6.024, 23.777], [9.561, 7.685, 18.059], [7.228, 4.19, 19.704], [8.477, 7.765, 21.769], [5.757, 0.769, 21.964], [3.501, 3.901, 17.294], [8.522, 2.513, 23.723], [7.25, 9.874, 19.685], [0.832, 2.524, 23.782], [5.721, 0.7, 19.426], [3.162, 7.491, 19.625], [5.89, 7.427, 17.261], [8.648, 5.942, 17.231], [0.83, 9.526, 23.784], [7.23, 4.264, 23.35], [8.39, 7.886, 19.708], [9.905, 2.391, 20.174], [6.565, 1.265, 17.463], [7.209, 2.187, 19.884], [2.222, 5.735, 19.326], [8.478, 4.262, 21.765], [8.522, 9.51, 23.729], [5.757, 4.269, 21.96], [1.979, 7.775, 23.355], [0.507, 0.772, 21.966], [2.729, 0.891, 19.617], [3.227, 7.78, 21.768], [5.649, 3.97, 18.584], [9.321, 0.294, 17.783], [8.477, 0.761, 21.77], [5.757, 7.772, 21.962], [4.53, 2.285, 20.191], [5.16, 2.658, 16.689], [0.505, 7.774, 21.968], [4.642, 2.52, 22.25], [7.228, 7.765, 23.353], [7.097, 6.574, 18.952], [8.64, 4.265, 18.372], [1.977, 0.774, 23.358], [8.527, 6.009, 23.724], [9.893, 2.519, 22.252], [6.123, 3.365, 15.191], [6.081, 2.518, 23.777], [3.273, 9.526, 23.728], [2.167, 2.837, 19.644], [1.453, 0.63, 18.038], [3.693, 4.201, 19.42], [0.396, 9.368, 18.218], [7.736, 0.055, 16.348], [8.908, 0.994, 15.072], [9.774, 9.539, 20.115], [8.76, 0.845, 19.676], [3.228, 4.272, 21.764], [3.278, 6.024, 23.719], [3.275, 2.527, 23.726], [9.895, 6.018, 22.251], [6.832, 5.85, 16.45], [8.85, 8.146, 11.756], [9.581, 6.159, 20.203], [9.891, 9.521, 22.255], [7.226, 0.764, 23.355], [7.239, 8.78, 17.199], [6.084, 6.018, 23.774], [4.645, 6.021, 22.246], [1.236, 8.733, 16.599], [0.507, 4.269, 21.966], [4.574, 5.982, 20.18], [9.699, 5.697, 15.737], [1.982, 4.272, 23.353], [4.64, 9.522, 22.253], [6.08, 9.517, 23.781], [3.228, 0.778, 21.771], [7.011, 1.83, 13.345], [2.779, 2.002, 13.765], [5.431, 7.782, 15.323], [1.857, 3.464, 15.13], [6.086, 5.477, 14.31], [4.449, 9.803, 20.181], [1.43, 0.697, 15.095], [10.42, 10.268, 13.662], [0.364, 4.316, 19.447], [4.1, 0.858, 18.138], [6.577, 8.694, 13.102], [4.137, 7.949, 17.992], [2.958, 10.277, 16.346], [1.912, 9.086, 19.51], [10.667, 2.068, 16.314], [0.842, 4.004, 17.392], [1.488, 8.506, 13.657], [0.752, 7.101, 15.167], [4.021, 1.583, 15.569]]}, "run_times": ["melt and quench of 2 cells with the learned potential PET-MAD, 64 runs (163 atoms): 2,271 to 5,568 s each on 4 vCPUs (AMD EPYC, Intel Xeon).", "r²SCAN relaxation in VASP, 127 runs (163 atoms): 936 to 10,244 s each on 16 vCPUs (AMD EPYC, Intel Xeon).", "HSE06 single point in VASP, 4 runs (163 atoms): 1,462 to 2,427 s each on 16 vCPUs (AMD EPYC, Intel Xeon)."]}